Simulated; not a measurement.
{"formula": "Na2CaMnAl2(PO4)2(OH)2F4", "space_group": "P-1", "property": "orbital make-up of the electronic states", "method": {"name": "r²SCAN+U (U = 1.7 eV on Mn), with Löwdin's projections of the states", "program": "our DFT code", "known_error": "In our tests on eleven compounds of Cr to Ni, VASP's U, which acts on other orbitals than our DFT code's, gave the d states 1 to 9 points more of the valence edge, in one made the lowest empty state another band's, and moved the d states' centre up by up to 0.4 eV and the anion's p down by up to 0.6 in the five where those were compared, while another choice of orbitals often changes a share by 10 to 60% of itself."}, "notes": ["Our DFT code projects the states on free atoms' orbitals, made orthogonal by Löwdin's method, and our own script averages over energy, so counts and shares are approximate.", "A shell's centre is the mean energy of the middle 80% of its filled states, over all its element's atoms, and its marks are the means around their 10% and 90% points. Its count includes its share of the bonds, so a formally empty shell has one too.", "What a shell has below the lowest energy that is counted, as in the 2s bands of N, O and F, is left out, so its count can be short.", "Energies are from the valence-band top, and states are counted down to −12 eV. A shell may have gaps between its marks, so its centre is a mean and needn't be a level. Weight in a distant band can pull a mark far out, and the centre too.", "The U lowers the filled states of the shell that it acts on and raises the empty ones, so these figures depend on its size.", "The shares of the highest filled and the lowest empty state are means over any states that are degenerate with them. Those within 0.3 eV can differ, since a flatter band nearby can outweigh that state.", "The empty d shell of Ca is projected on for the shares, and not for the counts.", "The d shell of Ca is wide enough to take in part of the neighbours' states, so its weight in the filled states can be too high.", "The remaining notes are on the crystal's structure and ground state.", "In our tests on oxides of divalent Mn or Ni, the gap in r²SCAN with a U was mostly too narrow, by up to 1.8 eV.", "r²SCAN+U can choose the wrong magnetic order, or give one to a crystal that really has none."], "caution": "Some of these results are doubtful; see the notes after them.", "values": {"filled_shells": {"Mn 3d": {"electrons_per_atom": 5.1, "centre_eV": -1.94, "lower_mark_eV": -4.8, "upper_mark_eV": -0.3}, "Al 3p": {"electrons_per_atom": 0.7, "centre_eV": -5.8, "lower_mark_eV": -8.0, "upper_mark_eV": -3.3}, "H 1s": {"electrons_per_atom": 0.3, "centre_eV": -6.77, "lower_mark_eV": -7.5, "upper_mark_eV": -4.5}, "P 3p": {"electrons_per_atom": 1.1, "centre_eV": -5.98, "lower_mark_eV": -7.2, "upper_mark_eV": -3.7}, "O 2p": {"electrons_per_atom": 5.1, "centre_eV": -3.74, "lower_mark_eV": -7.3, "upper_mark_eV": -1.5}, "F 2p": {"electrons_per_atom": 5.7, "centre_eV": -4.73, "lower_mark_eV": -6.0, "upper_mark_eV": -3.2}}, "shares_within_0.3_eV_of_the_valence_band_top_percent": {"Mn 3d": 54, "O 2p": 39, "F 2p": 2, "P 3p": 1, "the rest": 4}, "shares_within_0.3_eV_of_the_conduction_band_bottom_percent": {"Mn 3d": 16, "O 2p": 2, "Ca 3d": 1, "H 1s": 1, "Al 3p": 1, "F 2p": 1, "the rest": 77}, "shares_of_the_highest_filled_state_percent": {"Mn 3d": 53, "O 2p": 40, "F 2p": 2, "P 3p": 1, "the rest": 4}, "shares_of_the_lowest_empty_state_percent": {"H 1s": 2, "O 2p": 1, "Mn 3d": 1, "Ca 3d": 1, "the rest": 96}}, "structure": {"cell": {"a": 5.438, "b": 6.825, "c": 7.137, "alpha": 89.68, "beta": 89.41, "gamma": 70.83}, "sites": [["Na", "2i", 0.0309, 0.4553, 0.7392], ["Ca", "1a", 0, 0, 0], ["Mn", "1b", 0, 0, 0.5], ["Al", "1e", 0.5, 0.5, 0], ["Al", "1h", 0.5, 0.5, 0.5], ["H", "2i", 0.4583, 0.7356, 0.2499], ["P", "2i", 0.4632, 0.1318, 0.2592], ["O", "2i", 0.2519, 0.0145, 0.7282], ["O", "2i", 0.2696, 0.0094, 0.2602], ["O", "2i", 0.3927, 0.2826, 0.4249], ["O", "2i", 0.4328, 0.2566, 0.0753], ["O", "2i", 0.4804, 0.416, 0.7511], ["F", "2i", 0.1477, 0.646, 0.9988], ["F", "2i", 0.1545, 0.6649, 0.5107]], "relaxed_in": "r²SCAN+U (U = 1.7 eV on Mn)", "starting_structure": "a calculated one from the Materials Project"}, "ground_state": {"method": "r²SCAN+U", "program": "our DFT code", "energy_above_hull_meV_per_atom": 0, "magnetic_order": "antiferromagnetic"}, "notes_on_the_results": {"notes": ["The rest of the states lies in shells that aren't named, such as most elements' outer s, or in no orbital, as between the atoms. At the conduction-band bottom it is so large that the named shells are a poor description. Most metals' empty p shells aren't projected on, so their neighbours' counts and shares take in part of that weight."]}, "run_times": {"this_property": ["Our DFT code, r²SCAN+U single point with density of states, 2 runs (48 atoms, 36 k-points, 441-point k-mesh for the density of states, spin-polarised): 2.6 to 3.8 min each on 16 vCPUs.", "Of these, the runs added for the analysis of the shells (methods run: r²SCAN+U) used 42 vCPU-minutes.", "Of these, the runs added for the analysis of the band edges (methods run: r²SCAN+U) used 60 vCPU-minutes.", "A calculation may also rest on runs that weren't added for it."]}}